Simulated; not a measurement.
{"formula": "C16H12FIO3S", "space_group": "P-1", "property": "relaxed structure and formation energy", "method": {"name": "r²SCAN+rVV10", "program": "dft", "known_error": "On molecular and organic crystals with hydrogen in our tests, none with a Hubbard U, it put 14 formation energies 0.1 eV per atom below their measured enthalpies, and made volumes 5% too small, on average. Its competing phases and elements may have used any of our builds. Put on one zero, their energies agreed within 0.13 meV per atom in nine of ten, but about one magnetic run in fifty ended in another state."}, "notes": ["The values with spin–orbit coupling rest on a further run, with no atom moved. All the others leave it out.", "The hull is built from a list of measured and predicted phases of these elements, in the same method. Most of those were relaxed by a learned potential and then loosely by DFT, which in a few left the potential's cell as it was.", "The formation energy leaves out zero-point energy, which matters with so much hydrogen.", "The cohesive energy is relative to free atoms, and not to free molecules.", "An organic compound can lie far above the hull and still keep, since its bonds change only over high barriers.", "The groups are judged by their atoms' distances, and leave out bonds to metals.", "A label such as C1 counts that element's sites, in the structure's order.", "The formation energy is relative to graphite, H₂ molecules, O₂ molecules, orthorhombic S₈, solid I₂ and F₂ molecules.", "Our list of phases has no other structure of this formula, so none was compared.", "In a crystal of molecules, the gap in r²SCAN+rVV10 was typically 35 to 45% narrower than by G₀W₀ in our tests."], "values": {"formation_energy_eV_per_atom": -0.19, "energy_above_hull_meV_per_atom": 250, "cohesive_energy_eV_per_atom": 5.05, "band_gap_eV": 3.29, "gap_is_direct": false, "least_direct_gap_eV": 3.31, "density_g_per_cm3": 1.95, "volume_Å3_per_atom": 10.76, "magnetic_order": "none", "formation_energy_with_spin_orbit_eV_per_atom": -0.19, "band_gap_with_spin_orbit_eV": 3.27, "least_direct_gap_with_spin_orbit_eV": 3.29, "covalent_groups_of_non_metals_per_formula_unit": {"C16H12FIO3S": 1}, "dimensions_of_bonding": 0, "is_polar": false, "nearest_neighbours_Å": {"C–H": 1.08, "C–F": 1.34, "C–O": 1.36, "C–C": 1.37, "O–S": 1.44, "C–I": 2.11}, "neighbours": {"C1 and C6": "3 H at 1.09 to 1.10 Å and 1 C at 1.47 to 1.49 Å", "C2 and C4": "1 O at 1.36 to 1.37 Å and 2 C at 1.37 to 1.47 Å", "C3 and C10": "2 C at 1.37 to 1.44 Å (108 to 121° apart) and 1 S at 1.73 to 1.77 Å", "C5 and C7": "3 C at 1.38 to 1.49 Å", "C8, C9, C11, C13, C15 and C16": "1 H at 1.08 Å and 2 C at 1.38 to 1.40 Å (C–C–C 116 to 121°)", "C12": "2 C at 1.39 and 1.40 Å (124° apart) and 1 I at 2.11 Å", "C14": "1 F at 1.34 Å and 2 C at 1.38 and 1.39 Å", "H1, H2, H3, H4, H5, H6, H7, H8, H9, H10, H11 and H12": "1 C at 1.08 to 1.10 Å", "O1 and O3": "1 S at 1.44 Å", "O2": "2 C at 1.36 and 1.37 Å (108° apart)", "S": "2 O at 1.44 Å (120° apart) and 2 C at 1.73 and 1.77 Å", "I": "1 C at 2.11 Å", "F": "1 C at 1.34 Å"}, "lowest_mixture_of_other_formulas": [{"formula": "C", "share_of_atoms": 0.439}, {"formula": "(H3O)I·2H2O", "space_group": "Cc", "share_of_atoms": 0.216, "formation_energy_eV_per_atom": -0.923, "structure_is_by_analogy": true}, {"formula": "CH4", "space_group": "I-43m", "share_of_atoms": 0.159, "formation_energy_eV_per_atom": -0.258, "structure_is_from": "the Materials Project"}, {"formula": "(H3O)F", "space_group": "Pnma", "share_of_atoms": 0.147, "formation_energy_eV_per_atom": -1.363, "structure_is_from": "the Materials Project"}, {"formula": "S", "share_of_atoms": 0.029}, {"formula": "I2", "share_of_atoms": 0.01}], "energy_above_that_mixture_meV_per_atom": 250}, "structure": {"cell": {"a": 7.34, "b": 10.11, "c": 10.274, "alpha": 80.76, "beta": 77.36, "gamma": 83.62}, "sites": [["C", "2i", 0.0125, 0.168, 0.0385], ["C", "2i", 0.0543, 0.8736, 0.8165], ["C", "2i", 0.1079, 0.8058, 0.7072], ["C", "2i", 0.1591, 0.0235, 0.6433], ["C", "2i", 0.1799, 0.9014, 0.5925], ["C", "2i", 0.1892, 0.2704, 0.6331], ["C", "2i", 0.2119, 0.1452, 0.5695], ["C", "2i", 0.2612, 0.8971, 0.4567], ["C", "2i", 0.2711, 0.477, 0.8845], ["C", "2i", 0.2863, 0.5482, 0.7556], ["C", "2i", 0.293, 0.1393, 0.4344], ["C", "2i", 0.3173, 0.0177, 0.3819], ["C", "2i", 0.3888, 0.53, 0.3025], ["C", "2i", 0.4087, 0.6024, 0.1742], ["C", "2i", 0.4251, 0.3993, 0.9205], ["C", "2i", 0.4555, 0.5458, 0.6622], ["H", "2i", 0.0219, 0.276, 0.0167], ["H", "2i", 0.0519, 0.2812, 0.6997], ["H", "2i", 0.0843, 0.8603, 0.0173], ["H", "2i", 0.15, 0.118, 0.0025], ["H", "2i", 0.1403, 0.4808, 0.957], ["H", "2i", 0.2031, 0.3592, 0.5575], ["H", "2i", 0.2548, 0.5346, 0.3721], ["H", "2i", 0.2943, 0.267, 0.6949], ["H", "2i", 0.2788, 0.8046, 0.4134], ["H", "2i", 0.3372, 0.2306, 0.3696], ["H", "2i", 0.4163, 0.3418, 0.0199], ["H", "2i", 0.4645, 0.6017, 0.5619], ["O", "2i", 0.0749, 0.404, 0.1905], ["O", "2i", 0.0809, 0.0062, 0.7783], ["O", "2i", 0.0928, 0.6205, 0.5688], ["S", "2i", 0.0852, 0.6369, 0.707], ["I", "2i", 0.4528, 0.0195, 0.1784], ["F", "2i", 0.2592, 0.6774, 0.1398]], "relaxed_in": "r²SCAN+rVV10", "before_relaxation": {"source": "a measured one from the Crystallography Open Database", "space_group": "P-1", "cell": {"a": 7.584, "b": 10.244, "c": 10.465, "alpha": 79.42, "beta": 75.65, "gamma": 80.36}, "sites": [["C", "2i", 0.0272, 0.1697, 0.0436], ["C", "2i", 0.0489, 0.8713, 0.8132], ["C", "2i", 0.1071, 0.8052, 0.7055], ["C", "2i", 0.1583, 0.0194, 0.6427], ["C", "2i", 0.1812, 0.8998, 0.592], ["C", "2i", 0.1834, 0.2643, 0.6319], ["C", "2i", 0.211, 0.1395, 0.5696], ["C", "2i", 0.2651, 0.8951, 0.4577], ["C", "2i", 0.2733, 0.4766, 0.8835], ["C", "2i", 0.2897, 0.5475, 0.756], ["C", "2i", 0.2946, 0.133, 0.4364], ["C", "2i", 0.321, 0.014, 0.3834], ["C", "2i", 0.388, 0.5298, 0.2975], ["C", "2i", 0.4092, 0.6011, 0.172], ["C", "2i", 0.4256, 0.3996, 0.9203], ["C", "2i", 0.4587, 0.5453, 0.6652], ["H", "2i", 0.0523, 0.2627, 0.0288], ["H", "2i", 0.0623, 0.2723, 0.6928], ["H", "2i", 0.0616, 0.8379, 0.0077], ["H", "2i", 0.1414, 0.1115, 0.0147], ["H", "2i", 0.158, 0.4809, 0.9453], ["H", "2i", 0.1914, 0.3425, 0.562], ["H", "2i", 0.2712, 0.5318, 0.3575], ["H", "2i", 0.2786, 0.2597, 0.6817], ["H", "2i", 0.2828, 0.8154, 0.4195], ["H", "2i", 0.3345, 0.2114, 0.3802], ["H", "2i", 0.4169, 0.3486, 0.0067], ["H", "2i", 0.4686, 0.5951, 0.5783], ["O", "2i", 0.0649, 0.4008, 0.1937], ["O", "2i", 0.0764, 0.0029, 0.7765], ["O", "2i", 0.1076, 0.622, 0.5699], ["S", "2i", 0.0927, 0.6378, 0.706], ["I", "2i", 0.4581, 0.0146, 0.1827], ["F", "2i", 0.2608, 0.6767, 0.1362]]}}, "measured": ["Measured at 173 K: a = 7.584 Å, b = 10.244 Å, c = 10.465 Å, α = 79.42°, β = 75.65° and γ = 80.36° (Seo et al., Acta Crystallographica E, 2012; COD 2233084). The relaxed volume is 4.7% smaller. In the measured cell, the relaxed fractional coordinates put every atom but H within 0.14 Å of its measured place, and every H within 0.35 Å. A measured place of H is often rough, above all where it was found with X-rays, which hardly see H and put it too near the atom that it is bonded to."], "notes_on_the_results": {"notes": ["DFT reaches this structure both by itself and after a learned potential has taken the relaxation's first steps. No distortion of lower symmetry was looked for, except any that an order of spins or orbitals brings, so the crystal may be unstable against one.", "The strongest bonds, judged by their lengths, form separate C₁₆H₁₂O₃SIF groups, and the shortest contact between those is H–H at 2.08 Å. Between atoms other than H it is C–F at 3.13 Å.", "No moments survive from a start with parallel spins.", "The band gap is indirect, from a point near k = (0.31, −0.01, 0.25) to the zone-boundary point k = (0.5, 0, 0). At their nearest, the two edges' k-points lie 0.25 Å⁻¹ apart. The least direct gap lies at a point near k = (0.35, 0, 0.23). Here k is in the reciprocal axes of the conventional cell."]}, "run_times": {"relaxation_and_ground_state": ["The learned potential PET-MAD, first guess at the structure, which DFT may not use (68 atoms): 60 s on 4 vCPUs (AMD EPYC).", "r²SCAN+rVV10 single point, 3 runs (68 atoms, 12 k-points): from 13 s to 31 s (spin-polarised) on 16 vCPUs, summing to 62 s.", "r²SCAN+rVV10 relaxation, 4 runs (68 atoms): from 13 s (12 k-points, 2 steps) to 24 s (12 k-points, 14 steps) on 16 vCPUs, summing to 76 s.", "r²SCAN+rVV10 single point with band energies, 2 runs (68 atoms, 12 k-points): 32 s (bands at 53 k-points) and 47 s (bands at 62 k-points) on 16 vCPUs (Intel Xeon).", "r²SCAN+rVV10+SOC single point with band energies (68 atoms, 12 k-points, bands at 15 k-points): 21 s on 16 vCPUs (AMD EPYC).", "Together these used 67 vCPU-minutes."]}}